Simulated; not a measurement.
{"formula": "Li3BiO(OH)4·2H2O", "space_group": "P-1", "property": "relaxed structure and formation energy", "method": {"name": "r²SCAN+rVV10", "program": "dft", "known_error": "On layered crystals in our tests, it missed measured formation enthalpies by 0.08 eV per atom and volumes by 1.9% on average. Its competing phases and elements may have used any of our builds. Put on one zero, their energies agreed within 0.13 meV per atom in nine of ten, but about one magnetic run in fifty ended in another state."}, "notes": ["A learned potential took the relaxation's first steps, and DFT finished it. No distortion of lower symmetry was looked for, except any that an order of spins or orbitals brings, so the crystal may be unstable against one.", "The values with spin–orbit coupling rest on a further run, with no atom moved. All the others leave it out. In our tests on four compounds of Pb, formation energies lay 0.12 eV per atom below measured enthalpies on average without the coupling, and 0.03 below with it.", "The hull is built from a list of measured and predicted phases of these elements, in the same method. Most of those were relaxed by a learned potential and then loosely by DFT, which in a few left the potential's cell as it was.", "Without spin–orbit coupling, which lowers free atoms of Tl, Pb, Bi and Po, the cohesive energy is too high.", "The formation energy leaves out zero-point energy, which matters with so much hydrogen.", "A label such as Li1 counts that element's sites, in the structure's order.", "The formation energy is relative to bcc Li, rhombohedral Bi, O₂ molecules and H₂ molecules.", "Our list of phases has no other structure of this formula, so none was compared.", "The relaxed crystal is itself among the listed phases, one from the Materials Project.", "Without spin–orbit coupling, a wide gap in r²SCAN+rVV10 of an oxide of Bi is typically within about 10% of the measured edge of absorption.", "With spin–orbit coupling a gap in r²SCAN+rVV10 is usually too narrow, so it needn't be nearer the real one than the gap without."], "caution": "Some of these results are doubtful; see the notes after them.", "structure": {"cell": {"a": 6.268, "b": 6.856, "c": 7.814, "alpha": 88.69, "beta": 92.2, "gamma": 65.59}, "sites": [["Li", "2i", 0.0185, 0.155, 0.3825], ["Li", "2i", 0.1956, 0.3781, 0.5997], ["Li", "2i", 0.3321, 0.6294, 0.3765], ["Bi", "2i", 0.4661, 0.8855, 0.6862], ["O", "2i", 0.0812, 0.1237, 0.6315], ["O", "2i", 0.0967, 0.1213, 0.1216], ["O", "2i", 0.164, 0.3977, 0.3579], ["O", "2i", 0.2526, 0.6941, 0.1031], ["O", "2i", 0.2484, 0.3768, 0.9203], ["O", "2i", 0.3203, 0.6177, 0.6425], ["O", "2i", 0.4464, 0.8562, 0.4196], ["H", "2i", -0.0033, 0.8304, 0.2625], ["H", "2i", 0.0491, 0.8139, 0.9564], ["H", "2i", 0.1598, 0.963, 0.1125], ["H", "2i", 0.0986, 0.4445, 0.2427], ["H", "2i", 0.2089, 0.2757, -0.0117], ["H", "2i", 0.2445, 0.4923, -0.0002], ["H", "2i", 0.3189, 0.5627, 0.757], ["H", "2i", 0.4076, 0.6875, 0.0839]], "relaxed_in": "r²SCAN+rVV10", "before_relaxation": {"source": "a calculated one from the Alexandria database", "space_group": "P-1", "cell": {"a": 6.458, "b": 6.993, "c": 8.31, "alpha": 81.49, "beta": 85.62, "gamma": 65.71}, "sites": [["Li", "2i", 0.0279, 0.1862, 0.3696], ["Li", "2i", 0.1861, 0.3739, 0.5853], ["Li", "2i", 0.3514, 0.6472, 0.3885], ["Bi", "2i", 0.4402, 0.8694, 0.6746], ["O", "2i", 0.0781, 0.1244, 0.618], ["O", "2i", 0.0873, 0.1414, 0.1075], ["O", "2i", 0.1738, 0.3992, 0.3537], ["O", "2i", 0.2285, 0.7149, 0.1238], ["O", "2i", 0.3123, 0.3791, 0.9581], ["O", "2i", 0.3132, 0.5927, 0.64], ["O", "2i", 0.452, 0.8674, 0.4175], ["H", "2i", 0.0129, 0.8455, 0.2808], ["H", "2i", 0.0407, 0.8037, 0.9733], ["H", "2i", 0.1526, 0.9833, 0.1092], ["H", "2i", 0.1746, 0.5007, 0.258], ["H", "2i", 0.2345, 0.2874, 0.0102], ["H", "2i", 0.2684, 0.4998, 0.0239], ["H", "2i", 0.3019, 0.5276, 0.7526], ["H", "2i", 0.385, 0.6973, 0.0904]]}}, "values": {"formation_energy_eV_per_atom": -1.383, "energy_above_hull_meV_per_atom": 22, "cohesive_energy_eV_per_atom": 3.81, "band_gap_eV": 4.65, "gap_is_direct": false, "least_direct_gap_eV": 4.78, "density_g_per_cm3": 3.81, "volume_Å3_per_atom": 8.03, "magnetic_order": "none", "formation_energy_with_spin_orbit_eV_per_atom": -1.361, "band_gap_with_spin_orbit_eV": 4.31, "least_direct_gap_with_spin_orbit_eV": 4.43, "dimensions_of_bonding": 2, "is_polar": false, "nearest_neighbours_Å": {"O–H": 0.96, "Li–O": 1.89, "Bi–O": 2.1}, "neighbours": {"Li1": "6 O (5 at 1.96 to 2.25 and 1 at 2.62 Å) [LiO₆ octahedron, uneven bonds, angles 77 to 103°]", "Li2": "6 O (1 at 1.89, 4 at 2.12 to 2.18 and 1 at 2.51 Å) [LiO₆ octahedron, uneven bonds, angles 76 to 100°]", "Li3": "6 O at 1.99 to 2.44 Å [LiO₆ octahedron, uneven bonds, angles 78 to 98°]", "Bi": "5 O at 2.10 to 2.39 Å", "O1": "1 H at 0.97 Å, 4 Li at 1.96 to 2.44 Å and 1 Bi at 2.30 Å", "O2": "2 H at 1.00 and 1.01 Å (107° apart) and 1 Li at 2.11 Å", "O3": "1 H at 0.96 Å, 4 Li (1 at 1.89 and 3 at 2.18 to 2.24 Å) and 1 Bi at 2.37 Å", "O4": "1 H at 0.97 Å and 1 Li at 2.17 Å", "O5": "2 H at 0.98 and 1.01 Å (106° apart) and 1 Li at 2.51 Å", "O6": "1 H at 0.96 Å, 4 Li at 2.05 to 2.15 Å and 1 Bi at 2.39 Å", "O7": "3 Li (1 at 1.99, 1 at 2.17 and 1 at 2.62 Å) and 2 Bi at 2.10 and 2.21 Å", "H1, H5 and H7": "1 O at 0.96 to 0.98 Å, facing 1 O at 1.82 to 1.99 Å (O–H···O 152 to 172°)", "H2, H3 and H6": "1 O at 1.00 to 1.01 Å, facing 1 O at 1.61 to 1.69 Å (O–H···O 169 to 177°)", "H4": "1 O at 0.96 Å, facing 1 O at 2.32 Å (O–H···O 144°)", "H8": "1 O at 0.97 Å, facing 1 O at 2.02 Å (O–H···O 168°)"}, "shortest_distances_of_other_pairs_Å": {"Li–Li": 2.73, "Li–Bi": 3.13, "Bi–Bi": 3.4}, "lowest_mixture_of_other_formulas": [{"formula": "LiOH·H2O", "space_group": "C2/m", "share_of_atoms": 0.789, "formation_energy_eV_per_atom": -1.388, "structure_is_from": "the Materials Project"}, {"formula": "Bi2O3", "space_group": "P2_1/c", "share_of_atoms": 0.132, "formation_energy_eV_per_atom": -1.346, "structure_is_from": "the Materials Project"}, {"formula": "LiOH", "space_group": "P4_2/mbc", "share_of_atoms": 0.079, "formation_energy_eV_per_atom": -1.67, "structure_is_from": "our own calculations"}], "energy_above_that_mixture_meV_per_atom": 22}, "notes_on_the_results": {"notes": ["The crystal's relaxation moved far from the starting structure.", "Through its 6 O, Li1 shares edges with 5 Li and 3 Bi, and corners with 4 Li (Li–O–Li 169 to 171°). Through their 6 O, Li2 and Li3 each share edges with 6 Li and 2 Bi, and corners with 2 Li (Li–O–Li 169 to 171°) and 2 Bi. Through its 5 O, Bi shares edges with 7 Li and 1 Bi, and corners with 4 Li.", "The strongest bonds, judged by their lengths, form layers and separate H₂O groups, and the shortest contact between those is O–H at 1.61 Å. That joins two of one kind of part, and not parts of different kinds. Between atoms other than H it is Li–O at 2.51 Å.", "No moments survive from a start with parallel spins.", "The band gap is indirect, from a point near k = (−0.36, 0.26, 0.02) to a point near k = (0.04, 0.29, 0.41). The least direct gap lies at a point near k = (0.06, 0.44, 0.37). Here k is in the reciprocal axes of the conventional cell."]}, "run_times": {"relaxation_and_ground_state": ["The learned potential PET-MAD, first guess at the structure, which DFT may not use (38 atoms): 16 s on 4 vCPUs (Intel Xeon).", "r²SCAN+rVV10 single point, 2 runs (38 atoms): 5 s (24 k-points) and 12 s (40 k-points, spin-polarised) on 16 vCPUs (Intel Xeon).", "r²SCAN+rVV10 relaxation, 3 runs (38 atoms): from 12 s (48 k-points, 2 steps) to 39 s (40 k-points, 14 steps) on 16 vCPUs (Intel Xeon), summing to 69 s.", "r²SCAN+rVV10 single point with band energies, 4 runs (38 atoms, 48 k-points): from 14 s (bands at 45 k-points) to 24 s (bands at 125 k-points) on 16 vCPUs (Intel Xeon), summing to 70 s.", "r²SCAN+rVV10+SOC single point with band energies, 2 runs (38 atoms, 24 k-points): 25 s (with a search for the band edges over many further k-points) and 29 s (bands at 14 k-points) on 16 vCPUs (Intel Xeon).", "Together these used 57 vCPU-minutes."]}}